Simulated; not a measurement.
{"material": "Zr₃Au on AlGaAs₂(001)", "family": "metallic compounds on III–V and II–VI semiconductors", "design": {"semiconductor": "AlGaAs2", "face": "(001)", "contact": "Zr3Au"}, "name": "Zr₃Au on AlGaAs₂(001)", "semiconductor": "AlGaAs2", "semiconductor_face": "(001)", "contact": "Zr3Au", "contact_structure": "relaxed from COD 1510331", "contact_space_group": "Pm-3n", "spin": "none, so any magnetic order is left out", "terminating_element": null, "segregated_element": null, "method": "Periodic cells of alternating semiconductor and contact, each with two interfaces and its own orientation of the contact, which takes the strain. The learned potential PET-MAD chose each cell's endings and arrangement. Our DFT code then relaxed all but the semiconductor's middle in r²SCAN (PAW, 480 eV). A barrier joins r²SCAN's Fermi level to the bulk's HSE06 band edges through the electrostatic potential in that middle, with spin–orbit coupling in the valence edge. It and the interface energy are means of the cell's two interfaces. The interface energy is against the bulk semiconductor and the strained contact, whose strain energy is the learned potential's, at the chemical potentials given, which are in the middle of any range that is left free, and against the pure element for any added atoms. That with no reservoir has each cell at the potentials that favour it least, of those that the two crystals allow with the difference between the two mixed elements held as given. A relaxation has settled once its forces are under 0.12 eV/Å and the next step promises under 0.03 eV, or once they are under 0.35 eV/Å and two steps have gained under 0.03 eV.", "check_against_measurements": {"summary": "This method failed its comparison with measurements on such contacts. Against 47 published barriers of cleanly laid contacts on III–V crystals, nearly all pure metals and two on an antimony-covered face, it was 0.30 eV off (root mean square), and 0.19 eV too low on average. The difference between two contacts on one crystal was 0.22 eV off, which is worse than the 0.17 eV of predicting none, though the difference between two semiconductors under one metal did beat that. These compounds, the ordered alloys and interface energies are unchecked. So these values are this method's, and aren't known to be a real contact's.", "properties": {}}, "notes": ["arsenic's chemical potential is against its layers as r²SCAN relaxed them, which lie much further apart than in grey arsenic", "every interface is clean and at 0 K; the search lets the outer 3 to 4 Å of each crystal mix, which for a reactive metal can take up most or all of the contact, as that may be only 11 Å thick", "the search is short and can miss the lowest arrangement, and the barriers have no image lowering or band bending", "the k-mesh is shifted to leave out the zone's centre, so states at a band's very edge aren't sampled; a negative barrier means that the Fermi level lies in the band, and its size is rough", "VASP supplied the band edges' small steps from the k-mesh to the true extrema, and the spin–orbit shift", "the two mixed elements' chemical potentials differ as the energies of formation of AlAs and GaAs do, or as nearly as the contact allows", "AlGaAs₂ is an ordered crystal, which stands for the alloy with equal parts", "a parent compound's calculated gap is 0.2 to 0.4 eV too narrow, so this crystal's is probably narrower than the real alloy's"], "caution": "Some of these results are doubtful; see the notes after them.", "electron_barrier_eV": 0.69, "hole_barrier_eV": 1.05, "hse06_band_gap_eV": 1.74, "interface_energy_J_per_m2": -0.06, "interface_energy_with_no_reservoir_J_per_m2": 0.34, "values_are": "means over the cells", "cells_without_a_result": 0, "barrier_standard_error_eV": 0.14, "barrier_standard_error_is": "from the 0.14 eV by which such a contact's cells usually scatter", "chemical_potentials_against_the_elements_eV": {"Al": -0.79, "Ga": -0.45, "As": -0.45, "Zr": -0.26, "Au": -0.77}, "cells": [{"contact_face": "(100)", "contact_strains_percent": [3.1, 3.1], "area_angstrom2": 64.5, "formula": "Al16As37Au10Ga16Zr34", "electron_barrier_eV": 0.69, "hole_barrier_eV": 1.05, "interface_energy_J_per_m2": -0.06, "k_mesh": [4, 4, 1], "largest_force_eV_per_angstrom": 0.109, "relaxation_settled": true, "thickest_mixed_layer_angstrom": 1.0, "contact_atoms": 44, "contact_atoms_over_3.6_angstrom_from_the_semiconductors": 26, "structure_from_the_learned_potential": {"lattice_angstrom": [[8.029, 0.0, 0.0], [0.0, 8.029, 0.0], [-3.262, -1.744, 38.744]], "species": ["Zr", "Zr", "Au", "Au", "Zr", "Zr", "Zr", "Zr", "Zr", "Zr", "As", "As", "As", "As", "As", "Zr", "Al", "Al", "Al", "Al", "As", "As", "As", "As", "Ga", "Ga", "Ga", "Ga", "As", "As", "As", "As", "Al", "Al", "Al", "Al", "As", "As", "As", "As", "Ga", "Ga", "Ga", "Ga", "As", "As", "As", "As", "Al", "Al", "Al", "Al", "As", "As", "As", "As", "Ga", "Ga", "Ga", "Ga", "As", "As", "As", "As", "Al", "Al", "Al", "Al", "As", "As", "As", "As", "Ga", "Ga", "Ga", "Zr", "As", "Ga", "As", "As", "As", "Zr", "Zr", "Zr", "Zr", "Zr", "Zr", "Au", "Au", "Zr", "Zr", "Zr", "Zr", "Au", "Au", "Zr", "Zr", "Zr", "Zr", "Au", "Au", "Zr", "Zr", "Zr", "Zr", "Zr", "Zr", "Zr", "Zr", "Au", "Au", "Zr", "Zr"], "cartesian_positions_angstrom": [[2.805, 3.084, -15.506], [6.805, 7.078, -15.491], [4.785, 1.017, -14.512], [0.693, 5.09, -14.304], [7.774, 2.088, -14.274], [5.84, 4.14, -14.157], [1.743, 0.011, -14.127], [3.786, 6.013, -13.882], [2.993, 2.82, -12.568], [6.613, 7.533, -12.49], [5.77, 2.204, -12.221], [3.785, 0.126, -12.192], [1.87, 5.285, -11.944], [0.765, 1.304, -11.905], [5.568, 5.154, -11.642], [7.851, 3.785, -11.128], [6.099, 1.27, -9.908], [2.038, 6.609, -9.822], [2.096, 1.174, -9.804], [6.003, 6.6, -9.715], [0.049, 2.104, -8.609], [4.094, 1.962, -8.608], [0.019, 5.936, -8.534], [3.997, 6.057, -8.461], [4.046, 3.985, -7.162], [8.012, 8.026, -7.127], [4.004, 0.027, -7.057], [8.034, 4.001, -7.018], [6.026, 0.009, -5.671], [6.005, 4.004, -5.67], [1.98, 0.016, -5.678], [2.055, 4.0, -5.685], [6.022, 6.022, -4.256], [6.022, 2.007, -4.256], [2.007, 6.022, -4.256], [2.007, 2.007, -4.256], [0.0, 6.022, -2.844], [0.0, 2.007, -2.844], [4.015, 6.022, -2.844], [4.015, 2.007, -2.844], [0.0, 0.0, -1.422], [0.0, 4.015, -1.422], [4.015, 0.0, -1.422], [4.015, 4.015, -1.422], [6.022, 0.0, 0.0], [6.022, 4.015, 0.0], [2.007, 0.0, 0.0], [2.007, 4.015, 0.0], [6.022, 6.022, 1.411], [6.022, 2.007, 1.411], [2.007, 6.022, 1.411], [2.007, 2.007, 1.411], [0.0, 6.022, 2.822], [0.0, 2.007, 2.822], [4.015, 6.022, 2.822], [4.015, 2.007, 2.822], [0.0, 0.0, 4.245], [0.0, 4.015, 4.245], [4.015, 0.0, 4.245], [4.015, 4.015, 4.245], [6.047, 0.002, 5.67], [6.061, 4.016, 5.71], [1.982, 0.015, 5.67], [1.971, 3.979, 5.693], [1.819, 6.021, 7.021], [6.16, 6.048, 7.094], [6.161, 1.985, 7.098], [1.876, 1.982, 7.142], [3.952, 6.133, 8.185], [4.043, 2.11, 8.373], [8.008, 1.599, 8.692], [8.062, 6.082, 8.757], [0.028, 3.82, 9.592], [3.971, 7.988, 9.669], [4.016, 4.292, 9.67], [4.388, 2.208, 11.27], [1.913, 3.628, 11.311], [0.412, 6.548, 11.395], [5.788, 7.857, 11.376], [2.442, 0.095, 11.672], [6.424, 4.098, 11.668], [7.829, 1.628, 11.878], [3.793, 5.464, 12.203], [6.555, 6.33, 13.584], [0.55, 4.381, 13.624], [2.461, 2.288, 13.716], [4.49, 0.278, 13.826], [5.434, 3.221, 13.942], [1.501, 7.311, 14.065], [7.565, 1.363, 15.022], [3.566, 5.337, 15.078], [2.511, 0.359, 16.538], [6.571, 4.346, 16.447], [5.566, 7.334, 16.4], [1.506, 3.343, 16.376], [0.482, 6.35, 16.467], [4.55, 2.35, 16.482], [7.531, 1.324, 17.789], [3.533, 5.338, 17.8], [1.514, 7.341, 19.161], [5.56, 3.356, 19.159], [6.542, 6.332, 19.161], [2.523, 2.357, 19.182], [0.523, 4.329, 19.151], [4.552, 0.318, 19.155], [7.538, 1.323, 20.521], [3.551, 5.344, 20.517], [2.531, 0.341, 21.791], [6.59, 4.328, 21.884], [5.571, 7.329, 21.899], [1.518, 3.356, 21.95], [0.505, 6.307, 21.837], [4.574, 2.36, 21.842]]}, "structure_relaxed_in_r2scan": {"lattice_angstrom": [[8.029, 0.0, 0.0], [0.0, 8.029, 0.0], [-3.284, -1.756, 38.756]], "species": ["Zr", "Zr", "Au", "Au", "Zr", "Zr", "Zr", "Zr", "Zr", "Zr", "As", "As", "As", "As", "As", "Zr", "Al", "Al", "Al", "Al", "As", "As", "As", "As", "Ga", "Ga", "Ga", "Ga", "As", "As", "As", "As", "Al", "Al", "Al", "Al", "As", "As", "As", "As", "Ga", "Ga", "Ga", "Ga", "As", "As", "As", "As", "Al", "Al", "Al", "Al", "As", "As", "As", "As", "Ga", "Ga", "Ga", "Ga", "As", "As", "As", "As", "Al", "Al", "Al", "Al", "As", "As", "As", "As", "Ga", "Ga", "Ga", "Zr", "As", "Ga", "As", "As", "As", "Zr", "Zr", "Zr", "Zr", "Zr", "Zr", "Au", "Au", "Zr", "Zr", "Zr", "Zr", "Au", "Au", "Zr", "Zr", "Zr", "Zr", "Au", "Au", "Zr", "Zr", "Zr", "Zr", "Zr", "Zr", "Zr", "Zr", "Au", "Au", "Zr", "Zr"], "cartesian_positions_angstrom": [[2.801, 3.094, -15.531], [6.813, 7.078, -15.513], [4.804, 1.021, -14.537], [0.686, 5.07, -14.315], [7.807, 2.097, -14.31], [5.817, 4.146, -14.161], [1.752, 0.041, -14.142], [3.791, 6.03, -13.867], [2.954, 2.809, -12.642], [6.607, 7.552, -12.524], [5.74, 2.182, -12.237], [3.745, 0.149, -12.167], [1.876, 5.252, -11.923], [0.742, 1.316, -11.926], [5.598, 5.201, -11.673], [7.816, 3.78, -11.214], [6.099, 1.275, -9.932], [2.043, 6.586, -9.838], [2.141, 1.149, -9.879], [6.001, 6.59, -9.733], [0.077, 2.089, -8.628], [4.097, 1.95, -8.593], [0.02, 5.964, -8.516], [4.0, 6.047, -8.446], [4.051, 3.978, -7.157], [7.998, 8.043, -7.124], [3.994, 0.022, -7.044], [8.036, 3.992, -7.046], [6.02, 0.008, -5.656], [6.014, 4.002, -5.667], [1.97, 0.016, -5.669], [2.05, 4.001, -5.685], [6.022, 6.022, -4.256], [6.022, 2.007, -4.256], [2.007, 6.022, -4.256], [2.007, 2.007, -4.256], [0.0, 6.022, -2.844], [0.0, 2.007, -2.844], [4.015, 6.022, -2.844], [4.015, 2.007, -2.844], [0.0, 0.0, -1.422], [0.0, 4.015, -1.422], [4.015, 0.0, -1.422], [4.015, 4.015, -1.422], [6.022, 0.0, 0.0], [6.022, 4.015, 0.0], [2.007, 0.0, 0.0], [2.007, 4.015, 0.0], [6.022, 6.022, 1.411], [6.022, 2.007, 1.411], [2.007, 6.022, 1.411], [2.007, 2.007, 1.411], [0.0, 6.022, 2.822], [0.0, 2.007, 2.822], [4.015, 6.022, 2.822], [4.015, 2.007, 2.822], [0.0, 0.0, 4.245], [0.0, 4.015, 4.245], [4.015, 0.0, 4.245], [4.015, 4.015, 4.245], [6.045, 0.016, 5.658], [6.056, 4.013, 5.68], [1.982, 0.031, 5.66], [1.98, 3.98, 5.678], [1.821, 6.026, 7.014], [6.203, 6.041, 7.069], [6.147, 2.003, 7.112], [1.886, 1.995, 7.165], [3.991, 6.162, 8.11], [4.042, 2.147, 8.409], [7.999, 1.631, 8.686], [8.07, 6.129, 8.72], [0.014, 3.863, 9.608], [4.007, 7.937, 9.697], [3.989, 4.364, 9.662], [4.425, 2.188, 11.261], [1.931, 3.578, 11.362], [0.468, 6.549, 11.51], [5.822, 7.859, 11.412], [2.434, 0.094, 11.643], [6.395, 4.105, 11.692], [7.787, 1.697, 11.875], [3.779, 5.414, 12.23], [6.529, 6.327, 13.626], [0.55, 4.364, 13.646], [2.444, 2.273, 13.784], [4.488, 0.27, 13.829], [5.401, 3.182, 13.958], [1.522, 7.292, 14.078], [7.559, 1.329, 15.012], [3.565, 5.315, 15.09], [2.515, 0.334, 16.555], [6.567, 4.326, 16.455], [5.56, 7.326, 16.432], [1.501, 3.335, 16.423], [0.478, 6.34, 16.466], [4.553, 2.341, 16.517], [7.536, 1.321, 17.786], [3.536, 5.317, 17.81], [1.506, 7.323, 19.157], [5.558, 3.339, 19.166], [6.541, 6.321, 19.15], [2.515, 2.355, 19.18], [0.517, 4.324, 19.171], [4.554, 0.296, 19.15], [7.536, 1.31, 20.521], [3.536, 5.35, 20.536], [2.53, 0.321, 21.785], [6.57, 4.342, 21.897], [5.551, 7.328, 21.861], [1.519, 3.328, 21.94], [0.513, 6.3, 21.829], [4.567, 2.371, 21.829]]}}], "notes_on_the_results": {"notes": ["in cell 1 the two interfaces together are rich in the semiconductor's anions, as the search could choose among a face's endings and add atoms; a real contact with fewer to draw on could have another barrier", "a negative interface energy may mean that the two crystals gain by reacting, or may come from where a free chemical potential was put in its range. The barrier is that of the arrangements found, and another search could give a different one", "the search could add or remove atoms at the chemical potentials given, as if from a reservoir, and the interface energy includes what that gained; had the two crystals been their only source, with pure elements left over or the alloy's proportions shifted, the same cells would give 0.34 J/m², or less if those elements reacted in turn", "along (001) this ordered alloy is a stack of pure planes, and the search tried only three of each face's four endings, so which parent compound's layer meets the contact, and a surplus of up to a plane, may come from that limit or from only a slight preference"]}, "run_times": ["structure search with the learned potential PET-MAD (113 atoms): 389 s on 16 vCPUs (Intel Xeon).", "r²SCAN relaxation in our DFT code (113 atoms): 107 s on 16 vCPUs (AMD EPYC).", "r²SCAN single point in our DFT code (113 atoms): 638 s on 16 vCPUs (AMD EPYC)."]}